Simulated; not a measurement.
{"formula": "Ta2O5", "space_group": "C2/m", "property": "point defect", "of": {"defect": "O vacancy", "site": ["O", "4i", 0.1491, 0, 0.5081]}, "method": {"name": "r²SCAN supercell at one k-point, searched from several starting structures in PBEsol, corrected for its size, and set against HSE06's band edges", "program": "VASP 6.6.1, with our DFT code for the band edges and the permittivity, and pydefect 0.10.1 for the correction", "known_error": "Seven anion vacancies' levels were 0.6 eV from measured ones on average; formation energies were 0.5 eV off for Schottky and Frenkel pairs, nearly all in halides, and a like calculation of neutral oxygen vacancies was 0.8 eV off."}, "notes": ["The band edges are HSE06's, by our DFT code, 3.8 eV apart. Aligned by the mean electrostatic potential, HSE06's valence-band top lies 0.71 eV below r²SCAN's, and its conduction-band bottom 0.27 eV above r²SCAN's, whose gap is 2.81 eV with the supercell's settings. These values leave out spin–orbit coupling, which narrows the ground state's gap by 0.03 eV. Unless it is said below, a deep level stays put while those edges move, so its depth changes by that edge's shift.", "The remaining notes are on the crystal's structure and ground state.", "The gap in r²SCAN is typically 20 to 30% too narrow, by our tests."], "caution": "Some of these results are doubtful; see the notes after them.", "structure": {"cell": {"a": 12.996, "b": 3.836, "c": 3.879, "beta": 90.36}, "sites": [["Ta", "4i", 0.1459, 0, 0.0296], ["O", "2a", 0, 0, 0], ["O", "4i", 0.1491, 0, 0.5081], ["O", "4i", 0.3148, 0, 0.9983]], "relaxed_in": "r²SCAN", "starting_structure": "a calculated one from the Open Quantum Materials Database"}, "values": {"stable_charges": null, "transition_levels": null, "formation_energy_with_fermi_level_at_valence_band_top_eV": null, "formation_energy_with_fermi_level_in_mid_gap_eV": null}, "ground_state": {"method": "r²SCAN", "program": "our DFT code", "energy_above_hull_meV_per_atom": 14, "magnetic_order": "none"}, "notes_on_the_results": {"notes": ["Charges from +2 to 0 were calculated, in a supercell of 63 atoms whose images lie 9.5 Å apart. There, at one mean-value k-point, away from Γ, VASP relaxed eight defect structures with PBEsol, and then, with r²SCAN, the best at each charge that the defect held. A relaxation stops, often at its first step in the second functional, once it is predicted to gain under 4 meV more in the first or 8 meV in the second, and that gain is counted. One that runs out of steps may have up to 50 meV left. The size correction (after Kumagai and Oba) uses a static permittivity of 25 to 49 by axis. Of three sites it is on the one that is lowest at a charge of +2, by 0.68 and 1.46 eV in PBEsol. Its other charges were started only there, and on another site its levels may differ.", "The defect's levels aren't settled, since the perfect crystal itself gains by the distortion that the defect sets off.", "What follows is what came out all the same, and none of it is settled. Started from the distortion around one of the defect's states, the perfect supercell falls by 0.30 eV in PBEsol, and each state's energy may hold a gain of that kind. As the Fermi level rises through the gap, the defect's charge goes from +2 to +1, then 0. (+2/+1) is shallow: no deeper state of its electron was found, and a hydrogen-like model with a calculated band mass of 0.47 free-electron masses binds it by roughly 0.019 eV. (+1/0) is shallow: no deeper state of its electron was found, and a hydrogen-like model with a calculated band mass of 0.47 free-electron masses binds it by under 0.01 eV.", "At a charge of +2, its 2 nearest Ta (at first 1.86 to 2.02 Å away) move by 0.1 to 0.3 Å outwards.", "Formation energy, not settled: −2.01 eV with the Fermi level in mid-gap (−5.80 eV at the valence-band top and 1.76 eV at the conduction-band bottom), under the conditions of growth that favour the defect most, with a chemical potential, counted from the element at 0 K, of −4.24 eV for O, in equilibrium with solid Ta₄O₅ (structure by analogy). Under the conditions that favour it least, it costs 3.14 eV more. Where the energy is below zero, the defect would form until it had moved the Fermi level.", "No run was made at a negative charge, since the search stops where PBEsol shows no level of the defect's own for more electrons, so such a state isn't ruled out.", "The remaining notes are on the crystal's structure and ground state.", "The crystal lies 14 meV per atom above another structure of this formula, one built by analogy with a form of Nb₂O₅, in space group C2/c."]}, "run_times": {"this_property": ["Our DFT code, r²SCAN single point (7 atoms, 100 k-points): 6 s on 4 vCPUs (AMD EPYC).", "Our DFT code, HSE06 single point with band energies (7 atoms, 100 k-points, bands at 4 k-points): 72 s on 16 vCPUs (Intel Xeon).", "Our DFT code, r²SCAN single point with band energies (7 atoms, 243 k-points, bands at 4 k-points): 6 s on 4 vCPUs (AMD EPYC).", "Our DFT code, r²SCAN DFPT Γ-point phonons, permittivity and Born charges with their ground state (7 atoms, 100 k-points, further k-points of its own for the field's response): 16 s on 16 vCPUs (AMD EPYC).", "pydefect, finite-size charge corrections, 8 runs: 2 to 3 s each on 4 vCPUs, summing to 20 s.", "Its runs, timed or not, include those on the perfect crystal, and any on an element, but not those behind its hull of competing phases."]}}